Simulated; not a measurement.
{"subject": "3C-SiC with Mn on 3.12% of the Si sites (1.5×10²¹ cm⁻³)", "series": ["Dopants on 3.12% of the Si sites of 3C-SiC (1.5×10²¹ cm⁻³)", "Mn on Si in 3C-SiC"], "host": {"name": "3C-SiC", "space_group": "F-43m", "conventional_vectors_ang": {"a": [4.357, 0.0, 0.0], "b": [0.0, 0.0, 4.357], "c": [0.0, -4.357, 0.0]}, "about": "Its lattice was relaxed beforehand in our DFT code, with r²SCAN.", "conduction_edge_at": "X", "valence_edge_at": "Γ"}, "cell": {"about": "One neutral dopant in a periodic cell with the undoped lattice, so the dopants form an ordered array, all of them substitutional, with no pairs, clusters or compensating defects. It doesn't show whether so much can be dissolved, or how much of it would be active in a real sample. In particular, one neutral dopant can't form a negative DX centre by taking another's electron.", "formula": "Si31C32Mn", "nearest_dopants_apart_ang": 8.7, "vectors_ang": [[8.713, 0.0, 0.0], [0.0, 8.713, 0.0], [0.0, 0.0, 8.713]]}, "structure": {"method": "r²SCAN in VASP 6.6.1 (our patched build), on a k-mesh of 3×3×3, through Γ, with our own optimiser. PBEsol first relaxed 7 starts with no symmetry in a cell of 64 atoms: the dopant on its site, with its neighbours moved out or in, with a bond broken in either of two ways, and shaken. r²SCAN then relaxed the lowest few there, each with the symmetry that it nearly had, and the best once more with no symmetry and a bond stretched. A form with less symmetry is taken only if it's lower by about 0.03 eV. In r²SCAN, a dopant whose valence differs from the replaced atom's began with a moment, and unless one is given lost it, or was lower without it. A hybrid's own relaxation, which wasn't run, might trap a carrier that this leaves free.", "known_error": "The search can miss a lower form for a dopant with two or more spare electrons. ", "site": "Si site, beside 4 C", "point_group": "-43m", "keeps_the_site's_symmetry": true, "dopant's_move_ang": 0.0, "bonds_ang": ["C 1.961", "C 1.961", "C 1.961", "C 1.961"], "moment_bohr_magnetons": 3.0, "the_replaced_atom's_bonds_ang": ["C 1.887", "C 1.887", "C 1.887", "C 1.887"], "atoms_near_the_dopant_ang": ["Mn 0.000 0.000 0.000", "C 1.132 -1.132 -1.132", "C 1.132 1.132 1.132", "C -1.132 -1.132 1.132", "C -1.132 1.132 -1.132", "Si -0.006 2.183 2.183", "Si 0.006 2.183 -2.183", "Si 0.006 -2.183 2.183", "Si -0.006 -2.183 -2.183", "Si 2.183 -0.006 2.183", "Si 2.183 0.006 -2.183", "Si 2.183 2.183 -0.006", "Si 2.183 -2.183 0.006", "Si -2.183 0.006 2.183", "Si -2.183 -0.006 -2.183", "Si -2.183 2.183 0.006", "Si -2.183 -2.183 -0.006", "C 1.091 -1.091 3.271", "C 1.091 1.091 -3.271", "C 1.091 3.271 -1.091", "C 1.091 -3.271 1.091", "C 3.271 -1.091 1.091", "C 3.271 1.091 -1.091", "C -3.271 -1.091 -1.091", "C -3.271 1.091 1.091", "C -1.091 -1.091 -3.271", "C -1.091 1.091 3.271", "C -1.091 3.271 1.091", "C -1.091 -3.271 -1.091"]}, "lattice_strain": {"method": "r²SCAN in VASP 6.6.1 (our patched build): the doped cell's stress, less the undoped cell's and corrected for the plane waves' cutoff and the forces left on its atoms, over the host's stiffness. This is the strain that would free the cell, to first order, averaged over the dopant's orientations. It includes the free carriers' own effect. The bands below are at the undoped lattice, and the gap's further change is the undoped host's under this strain, in r²SCAN.", "known_error": "Against measured lattices, for 17 dopants in Si, Ge, diamond, GaAs, GaSb and two oxides, the median error in the strain over the dopants' density was 0.25 Å³, or 9%, with every sign right, which passed our check. In those oxides, Nb's in SrTiO₃ was 1% too large, and Sn's in In₂O₃ 37% too small. It has no layered host.", "mean_linear_strain_percent": 0.14, "linear_strain_over_the_dopants'_density_ang3": 0.92, "gap's_further_change_eV": 0.003}, "bands": {"method": "Each method is a self-consistent run in VASP 6.6.1 (our patched build) on the structure above, with a Gaussian smearing of 0.08 eV and no spin–orbit coupling. Our own script unfolds its orbitals by projecting them on the host's Bloch states. A doped cell's band edge is where most of the weight of the host's edge state has gone, so the dopant's own states may lie in the gap beyond it. Where the dopant splits degenerate states, an edge or valley is the mean of those that fold onto one k-point of the cell. Changes are from the same cell with no dopant, and an edge's own shift is against the mean potential at the cores of the host's atoms beyond the dopant's neighbours. A share on an atom is that of the weight within all the atoms' spheres. Carriers count as free where over half of their orbital (or 35%, if that gives a whole number of them) lies on the host's few states nearest the edge, or nearly all on its nearest dozen, and the edge itself holds some. Two filled orbitals that share one such state evenly count as one. The plane waves reach 430 eV, with the PAW files C_GW, Mn_pv and Si_GW. Levels are from the doped cell's valence edge, and their ranges are over the k-points that were run. The dopant's own are the states with over a quarter of their weight on it, within the energies that were looked at. For these levels, an edge that isn't well defined is taken as the undoped cell's, aligned by the potential at the cores, or, in a cell with no free carriers or partly filled band, as its lowest empty level, if that is higher.", "known_error": "Which of a dopant's carriers are bound, and its own levels, weren't checked against measurements, and one dopant in a cell can't be a mixture of charge states. Mo on 6.25% of In₂O₃'s In sites has no free electrons here in HSE06, though measured Mo-doped films have 2 to 5×10²⁰ cm⁻³. In our tests on F in ZnO and Al in Si, a cutoff of 620 eV with finer grids moved the meta-GGAs' change of gap, Fermi level and mass by at most 1%. For Al in 54 atoms of Si, a finer k-mesh moved HSE06's by 3%, 1% and under 1%. The array's shape matters. For 147 dopants in two shapes of cell, scaled to one concentration, r²SCAN's change of gap differed by a median of 0.012 eV (28% of it), and for one in ten by over 0.04 eV, or more than its own size. ", "HSE06, a screened hybrid": {"k_mesh": "2×2×2, shifted off Γ", "spin": "It was started with a moment, and the array's moments are all parallel. An edge's level is the two spins' mean.", "outcome": "It gives no free carriers.", "moment_bohr_magnetons": {"cell": 3.0, "in_the_dopant's_sphere": 3.34, "in_its_neighbours'": -0.44}, "undoped_gap_eV": 2.223, "conduction_edge": {"note": "It isn't well defined, since the dopant spreads its weight over levels that lie well apart.", "split_in_the_majority_spin_between": [{"shift_eV": -0.53, "weight_percent": 25}, {"shift_eV": 0.359, "weight_percent": 70}]}, "valence_edge": {"shift_eV": -0.149, "weight_kept_percent": 81, "on_the_dopant_percent": 2.5, "split_in_the_majority_spin_between": [{"shift_eV": -0.188, "weight_percent": 81}, {"shift_eV": 1.693, "weight_percent": 11}], "minority_spin_over_majority_eV": 0.077}, "gap_between_the_cell's_filled_and_empty_bands_at_the_k_points_run_eV": -0.132, "conduction_band_at_the_level_that_one_electron_for_each_dopant_would_reach": {"slope_over_the_undoped_band's": 0.93, "at_each_pair_of_k_points": [0.93, 0.92], "with_only_the_seven_nearest_put_down_to_the_array": 0.92, "with_the_array's_own_slowing": 0.86, "weight_kept_percent": 86, "on_the_dopant_percent": 12.0, "mostly_in_its_shell": "d", "on_the_replaced_atom_when_undoped_percent": 2.2}, "impurity_bands_in_the_gap": [{"spin": "majority", "range_at_its_few_k_points_eV": [1.84], "on_the_dopant_percent": 44, "on_its_neighbours_percent": 29, "can_hold_electrons": 1}, {"spin": "majority", "range_at_its_few_k_points_eV": [1.71, 1.86], "on_the_dopant_percent": 38, "on_its_neighbours_percent": 30, "can_hold_electrons": 2}], "dopant's_own_levels": [{"shell": "d", "lies": "in the gap", "spin": "majority", "on_the_dopant_percent": 44}, {"shell": "d", "lies": "in the gap", "spin": "majority", "mean_eV": 1.86, "range_eV": [1.86, 1.86], "filled_percent": 0, "on_the_dopant_percent": 38}, {"shell": "d", "lies": "in the conduction band", "spin": "minority", "mean_eV": 3.23, "range_eV": [3.23, 3.23], "filled_percent": 0, "on_the_dopant_percent": 28}, {"shell": "d", "lies": "in the conduction band", "spin": "minority", "mean_eV": 4.3, "range_eV": [4.2, 4.39], "filled_percent": 0, "on_the_dopant_percent": 68}], "energies_looked_at_eV": [-1.2, 5.9], "notes": ["The cell's own gap is negative, as its filled and empty bands overlap.", "Its k-mesh is too coarse to give a wide band's mean level or filling, and may part one such band into several entries."]}, "r²SCAN, a meta-GGA": {"k_mesh": "6×6×6, shifted off Γ", "spin": "It was started with a moment, and the array's moments are all parallel. An edge's level is the two spins' mean.", "outcome": "It gives no free carriers to the host's bands. The Fermi level lies in a partly filled band of the dopant's own making.", "moment_bohr_magnetons": {"cell": 3.0, "in_the_dopant's_sphere": 2.96, "in_its_neighbours'": -0.25}, "undoped_gap_eV": 1.72, "conduction_edge": {"note": "It isn't well defined, since the dopant spreads its weight over levels that lie well apart.", "split_in_the_majority_spin_between": [{"shift_eV": -0.371, "weight_percent": 36}, {"shift_eV": 0.422, "weight_percent": 59}]}, "valence_edge": {"shift_eV": -0.15, "weight_kept_percent": 82, "on_the_dopant_percent": 3.2, "split_in_the_majority_spin_between": [{"shift_eV": -0.182, "weight_percent": 82}, {"shift_eV": 1.349, "weight_percent": 10}], "minority_spin_over_majority_eV": 0.065}, "conduction_band_at_the_level_that_one_electron_for_each_dopant_would_reach": {"slope_over_the_undoped_band's": 0.84, "at_each_pair_of_k_points": [0.84, 0.83], "with_only_the_seven_nearest_put_down_to_the_array": 0.82, "with_the_array's_own_slowing": 0.73, "weight_kept_percent": 75, "on_the_dopant_percent": 21.0, "mostly_in_its_shell": "d", "on_the_replaced_atom_when_undoped_percent": 2.3}, "impurity_bands_in_the_gap": [{"spin": "majority", "mean_eV": 1.47, "range_eV": [1.26, 1.63], "filled_percent": 33, "on_the_dopant_percent": 47, "on_its_neighbours_percent": 25, "can_hold_electrons": 3}], "dopant's_own_levels": [{"shell": "d", "lies": "in the valence band", "spin": "majority", "mean_eV": -0.87, "range_eV": [-1.47, -0.37], "on_the_dopant_percent": 34}, {"shell": "d", "lies": "in the gap", "spin": "majority", "mean_eV": 1.43, "range_eV": [1.26, 1.63], "filled_percent": 51, "on_the_dopant_percent": 48}, {"shell": "d", "lies": "in the gap", "spin": "majority", "mean_eV": 1.56, "range_eV": [1.51, 1.63], "filled_percent": 2, "on_the_dopant_percent": 45}, {"shell": "d", "lies": "in the conduction band", "spin": "minority", "mean_eV": 2.94, "range_eV": [2.3, 3.97], "filled_percent": 0, "on_the_dopant_percent": 66}], "energies_looked_at_eV": [-1.1, 5.4]}, "TASK, a meta-GGA made for band gaps": {"k_mesh": "6×6×6, shifted off Γ", "spin": "It was started with a moment, and the array's moments are all parallel. An edge's level is the two spins' mean.", "outcome": "It gives no free carriers to the host's bands. The Fermi level lies in a partly filled band of the dopant's own making.", "moment_bohr_magnetons": {"cell": 3.0, "in_the_dopant's_sphere": 3.25, "in_its_neighbours'": -0.42}, "undoped_gap_eV": 1.99, "conduction_edge": {"note": "It isn't well defined, since the dopant spreads its weight over levels that lie well apart.", "split_in_the_majority_spin_between": [{"shift_eV": -0.612, "weight_percent": 21}, {"shift_eV": 0.331, "weight_percent": 75}]}, "valence_edge": {"shift_eV": -0.155, "weight_kept_percent": 80, "on_the_dopant_percent": 3.2, "split_in_the_majority_spin_between": [{"shift_eV": -0.196, "weight_percent": 80}, {"shift_eV": 1.378, "weight_percent": 14}], "minority_spin_over_majority_eV": 0.082}, "conduction_band_at_the_level_that_one_electron_for_each_dopant_would_reach": {"slope_over_the_undoped_band's": 0.9, "at_each_pair_of_k_points": [0.91, 0.9], "with_only_the_seven_nearest_put_down_to_the_array": 0.89, "with_the_array's_own_slowing": 0.84, "weight_kept_percent": 84, "on_the_dopant_percent": 15.0, "mostly_in_its_shell": "d", "on_the_replaced_atom_when_undoped_percent": 2.3}, "impurity_bands_in_the_gap": [{"spin": "majority", "mean_eV": 1.43, "range_eV": [1.2, 1.59], "filled_percent": 33, "on_the_dopant_percent": 43, "on_its_neighbours_percent": 28, "can_hold_electrons": 3}], "dopant's_own_levels": [{"shell": "d", "lies": "in the gap", "spin": "majority", "mean_eV": 1.38, "range_eV": [1.2, 1.59], "filled_percent": 52, "on_the_dopant_percent": 44}, {"shell": "d", "lies": "in the gap", "spin": "majority", "mean_eV": 1.52, "range_eV": [1.46, 1.59], "filled_percent": 2, "on_the_dopant_percent": 42}, {"shell": "d", "lies": "in the conduction band", "spin": "minority", "mean_eV": 3.6, "range_eV": [2.79, 4.48], "filled_percent": 0, "on_the_dopant_percent": 66}], "energies_looked_at_eV": [-1.0, 5.6]}, "LAK, a meta-GGA made for gaps and bonding": {"k_mesh": "6×6×6, shifted off Γ", "spin": "It was started with a moment, and the array's moments are all parallel. An edge's level is the two spins' mean.", "outcome": "It gives no free carriers to the host's bands. The Fermi level lies in a partly filled band of the dopant's own making.", "moment_bohr_magnetons": {"cell": 3.0, "in_the_dopant's_sphere": 3.04, "in_its_neighbours'": -0.29}, "undoped_gap_eV": 2.134, "conduction_edge": {"note": "It isn't well defined, since the dopant spreads its weight over levels that lie well apart.", "split_in_the_majority_spin_between": [{"shift_eV": -0.605, "weight_percent": 22}, {"shift_eV": 0.313, "weight_percent": 74}]}, "valence_edge": {"shift_eV": -0.147, "weight_kept_percent": 83, "on_the_dopant_percent": 3.1, "split_in_the_majority_spin_between": [{"shift_eV": -0.179, "weight_percent": 83}, {"shift_eV": 1.529, "weight_percent": 11}], "minority_spin_over_majority_eV": 0.064}, "conduction_band_at_the_level_that_one_electron_for_each_dopant_would_reach": {"slope_over_the_undoped_band's": 0.84, "at_each_pair_of_k_points": [0.85, 0.84], "with_only_the_seven_nearest_put_down_to_the_array": 0.83, "with_the_array's_own_slowing": 0.75, "weight_kept_percent": 75, "on_the_dopant_percent": 22.0, "mostly_in_its_shell": "d", "on_the_replaced_atom_when_undoped_percent": 2.3}, "impurity_bands_in_the_gap": [{"spin": "majority", "mean_eV": 1.59, "range_eV": [1.39, 1.73], "filled_percent": 33, "on_the_dopant_percent": 48, "on_its_neighbours_percent": 26, "can_hold_electrons": 3}], "dopant's_own_levels": [{"shell": "d", "lies": "in the gap", "spin": "majority", "mean_eV": 1.55, "range_eV": [1.39, 1.73], "filled_percent": 51, "on_the_dopant_percent": 49}, {"shell": "d", "lies": "in the gap", "spin": "majority", "mean_eV": 1.67, "range_eV": [1.62, 1.73], "filled_percent": 3, "on_the_dopant_percent": 46}, {"shell": "d", "lies": "in the conduction band", "spin": "minority", "mean_eV": 3.3, "range_eV": [2.67, 4.35], "filled_percent": 0, "on_the_dopant_percent": 68}], "energies_looked_at_eV": [-1.2, 5.8]}}, "run_times": ["PBEsol relaxation of a doped cell in VASP, 7 runs (64 atoms): 222 to 466 s each on 8 vCPUs (AMD EPYC, Intel Xeon).", "r²SCAN relaxation of a doped cell in VASP, 3 runs (64 atoms): 374 to 2,223 s each on 16 vCPUs (AMD EPYC, Intel Xeon).", "r²SCAN relaxation of a doped cell in VASP (64 atoms): 1,343 s on 32 vCPUs (Intel Xeon).", "r²SCAN stress of the doped cell in VASP (64 atoms): 746 s on 16 vCPUs (AMD EPYC).", "r²SCAN stress of the undoped cell in VASP (64 atoms): 583 s on 8 vCPUs (AMD EPYC).", "r²SCAN bands of the doped cell in VASP (64 atoms): 489 s on 32 vCPUs (AMD EPYC).", "r²SCAN bands of the undoped cell in VASP (64 atoms): 309 s on 32 vCPUs (AMD EPYC).", "TASK bands of the doped cell in VASP (64 atoms): 758 s on 32 vCPUs (AMD EPYC).", "TASK bands of the undoped cell in VASP (64 atoms): 179 s on 32 vCPUs (AMD EPYC).", "LAK bands of the doped cell in VASP (64 atoms): 541 s on 32 vCPUs (Intel Xeon).", "LAK bands of the undoped cell in VASP (64 atoms): 204 s on 32 vCPUs (AMD EPYC).", "HSE06 bands of the doped cell in VASP (64 atoms): 1,418 s on 32 vCPUs (AMD EPYC).", "HSE06 bands of the undoped cell in VASP (64 atoms): 603 s on 32 vCPUs (AMD EPYC)."]}